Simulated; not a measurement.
{"formula": "SnNbSe2", "space_group": "P6_3/mmc", "property": "surface energy and work function", "of": {"face": "(1 0 -1 1)", "terminations": ["half a plane of Se, with Sn at 0.47 Å beneath it as cut", "half a plane of Se, with Se at 0.53 Å and Nb at 0.76 Å beneath it as cut"]}, "method": {"name": "r²SCAN on a slab", "program": "dft", "known_error": "In our r²SCAN tests, work functions were 0.2 eV too low on average and up to 0.7 (37 faces of 16 crystals), and five elements' mean surface energies within 21% of measurement; compounds' are untested."}, "notes": ["The surface stress is rough: in our test on one face of a metal, it went from 0.8 to 1.9 N/m with the mesh and the thickness.", "The cut leaves half of one plane on each side, and a face that ends in a whole plane can have very different values.", "The cut breaks 7.0 Nb–Se (2.59 Å), 6.2 Nb–Nb (3.45 Å) and 0.8 Sn–Se (2.93 Å) bonds per nm², besides 6.2 Sn–Sn (3.45 Å) contacts, for the two new faces together.", "The slab's two sides differ, so its energy and stress are their means, and any pair of numbers is in the order of the terminations.", "The slab is bare and stoichiometric. A learned potential (PET-OMat) chose its cut and starting positions, from which r²SCAN relaxed it, with its middle held. A reconstruction may have been missed, and no other thickness was tried.", "The values leave out spin–orbit coupling."], "caution": "Some of these results are doubtful; see the notes after them.", "values": {"mean_surface_energy_J_per_m2": 0.7, "work_function_eV": [4.86, 4.4], "mean_tensile_surface_stress_averaged_over_directions_N_per_m": 0.2, "outer_atoms_move_out_from_slab_middle_A": [{"Se": 0.19}, {"Se": 0.0}]}, "structure": {"cell": {"a": 3.455, "c": 18.344}, "sites": [["Sn", "2a", 0, 0, 0], ["Nb", "2c", "1/3", "2/3", 0.25], ["Se", "4e", 0, 0, 0.1597]], "relaxed_in": "r²SCAN", "starting_structure": "a calculated one from the Alexandria database", "slab": {"atoms": 64, "thickness_A": 11.8, "surface_cell": {"a": 6.91, "b": 18.67, "gamma": 84.7}}}, "ground_state": {"method": "r²SCAN", "program": "dft", "energy_above_hull_meV_per_atom": 23, "magnetic_order": "none"}, "notes_on_the_results": {"notes": ["Relaxing forms new Nb–Se bonds of 2.52 Å in place of severed ones.", "It moves Se atoms by up to 2.3 Å, so the values are of a face that has rearranged, and may no longer end as it was cut.", "Another cut of this face gives 0.84 J/m², as the mean of its two sides.", "Another cut of this face gives 0.83 J/m²."]}, "run_times": {"this_property": ["The learned potential PET-OMat, first guess at the structure, which DFT may not use (8 atoms): 8 s on 4 vCPUs (AMD EPYC).", "The learned potential PET-OMat, screening and relaxations of candidate slabs, 3 runs (at most 112 atoms): from 74 s (1 face) to 6.5 min (13 faces) on 16 vCPUs, summing to 9.2 min.", "r²SCAN relaxation in a fixed cell (8 atoms, 121 k-points, cell with vacuum, 4 steps): 37 s on 4 vCPUs (Intel Xeon).", "r²SCAN relaxation in a fixed cell, 4 runs (cell with vacuum): from 75 s (32 atoms, 22 k-points, 7 steps) to 12 min (64 atoms, 12 k-points, 14 steps) on 16 vCPUs, summing to 18 min.", "r²SCAN single point, 4 runs (8 atoms): from 50 s (1,024 k-points) to 2.0 min (1,056 k-points) on 4 vCPUs (Intel Xeon), summing to 5.1 min.", "r²SCAN single point, 6 runs: from 34 s (32 atoms, 48 k-points, cell with vacuum) to 3.5 min (64 atoms, 24 k-points, cell with vacuum) on 16 vCPUs, summing to 11 min.", "Together these used 11 vCPU-hours.", "These runs were for 5 cuts of its faces together."]}}